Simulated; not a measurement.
{"formula": "PbMgHgF6", "space_group": "P-31c", "property": "Bader charges", "method": {"name": "r²SCAN, with Bader's analysis of the density", "program": "our DFT code", "known_error": "In our tests on over 100 crystals, our DFT code's and VASP's mean charges of an element differed by 0.01 e in the median, and by about 0.3 e at most, in perchlorates, where our DFT code's match a calculation with all the electrons."}, "notes": ["A Bader charge is not an oxidation state: in a salt it's usually smaller, and in an alloy it also counts how the atoms share the space.", "Our own script averages the atoms' charges, and gives any maximum of the density on a bond between two like atoms of a non-metal or metalloid to those atoms.", "The values leave out spin–orbit coupling.", "The remaining notes are on the crystal's structure and ground state.", "Without spin–orbit coupling, the gap in r²SCAN of a halide of Tl or Pb is typically about 10% too narrow.", "With spin–orbit coupling a gap in r²SCAN is usually too narrow, so it needn't be nearer the real one than the gap without."], "structure": {"cell": {"a": 5.702, "c": 9.994}, "sites": [["Pb", "2b", 0, 0, 0], ["Mg", "2c", "1/3", "2/3", 0.25], ["Hg", "2d", "2/3", "1/3", 0.25], ["F", "12i", 0.0413, 0.3769, 0.1393]], "relaxed_in": "r²SCAN", "starting_structure": "a calculated one from the Alexandria database"}, "values": {"mean_charges_e": {"Pb": 1.66, "Mg": 1.79, "Hg": 1.32, "F": -0.79}, "mean_basin_volumes_Å3": {"Pb": 22.5, "Mg": 4.5, "Hg": 19.1, "F": 15.8}}, "ground_state": {"method": "r²SCAN", "program": "our DFT code", "energy_above_hull_meV_per_atom": 55, "magnetic_order": "none"}, "run_times": {"this_property": ["Our DFT code, r²SCAN single point with Bader charges (18 atoms, 196 k-points): 30 s on 4 vCPUs (Intel Xeon)."]}}